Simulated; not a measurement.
{"formula": "Li4InAsO6", "space_group": "C2", "property": "point defect", "of": {"defect": "Li vacancy", "site": ["Li", "2a", 0, 0.2927, 0]}, "method": {"name": "r²SCAN supercell at one k-point, searched from several starting structures in PBEsol, corrected for its size, and set against HSE06's band edges", "program": "VASP 6.6.1, with our DFT code for the band edges and the permittivity, and pydefect 0.10.1 for the correction", "known_error": "This sort of defect wasn't checked systematically, but donors' levels deeper than 0.1 eV were 0.4 eV from measured ones on average, and anion vacancies' 0.6 eV, and localised holes were up to 0.8 eV too deep; formation energies were 0.5 eV off for Schottky and Frenkel pairs, nearly all in halides, and a like calculation of neutral oxygen vacancies was 0.8 eV off."}, "notes": ["The remaining notes are on the crystal's structure and ground state.", "The gap in r²SCAN is typically 20 to 30% too narrow, by our tests."], "caution": "Some of these results are doubtful; see the notes after them.", "values": {"host_band_gap_eV": 4.89, "stable_charges": [0, -1], "further_charges_may_be_stable": true, "transition_levels": [{"charges": "0/-1", "above_valence_band_eV": 1.32, "below_conduction_band_eV": 3.58, "kind": "hole localised at the defect"}], "formation_energy_with_fermi_level_at_valence_band_top_eV": {"+1": 2.52, "0": 2.04, "-1": 3.35}, "formation_energy_with_fermi_level_in_mid_gap_eV": 0.91, "growth_for_these_energies": {"favours_the_defect": "most", "chemical_potentials_from_elements_at_0_K_eV": {"Li": -2.62}, "in_equilibrium_with": ["the phases into which the crystal would decompose, in its place", "O₂ gas at 1000 K and 1 bar", "solid LiInO₂ from the Materials Project", "solid In₂O₃ from the Materials Project"]}, "opposite_growth": {"chemical_potentials_from_elements_at_0_K_eV": {"Li": -1.5}, "in_equilibrium_with": ["the phases into which the crystal would decompose, in its place", "solid Li₃AsO₄ from the Materials Project", "solid LiInO₂ from the Materials Project", "solid InAs from the Materials Project", "solid Li₂O from the Materials Project"], "adds_to_formation_energy_eV": 1.13}, "unpaired_electrons": {"0": 1, "-1": 0}, "capture_of_a_carrier": {"charge_before": 0, "captures": "electron", "zero_phonon_line_eV": 3.58, "relaxation_energy_eV": 1.52, "mean_phonon_energy_meV": 64, "huang_rhys_factor": 23.6, "classical_barrier_to_nonradiative_capture_eV": 0.7, "emission_peak_if_radiative_eV": 2.06, "emission_width_at_300_K_eV": 0.8}}, "structure": {"cell": {"a": 5.172, "b": 9.079, "c": 5.083, "beta": 109.05}, "sites": [["Li", "2a", 0, 0, 0], ["Li", "2a", 0, 0.2927, 0], ["Li", "2a", 0, 0.6666, 0], ["Li", "2b", 0, 0.819, 0.5], ["In", "2b", 0, 0.4836, 0.5], ["As", "2b", 0, 0.152, 0.5], ["O", "4c", 0.218, 0.0094, 0.729], ["O", "4c", 0.2222, 0.1524, 0.2791], ["O", "4c", 0.2166, 0.2977, 0.7289]], "relaxed_in": "r²SCAN", "starting_structure": "a calculated one from the Open Quantum Materials Database"}, "ground_state": {"method": "r²SCAN", "program": "our DFT code", "energy_above_hull_meV_per_atom": 89, "magnetic_order": "none"}, "notes_on_the_results": {"notes": ["Charges from +3 to −1 were calculated, in a supercell of 96 atoms whose images lie 10.2 Å apart. There, at one mean-value k-point, away from Γ, VASP relaxed 18 defect structures with PBEsol, and then, with r²SCAN, the best at each charge that the defect held. A relaxation stops, often at its first step in the second functional, once it is predicted to gain under 4 meV more in the first or 8 meV in the second, and that gain is counted. One that runs out of steps may have up to 50 meV left. The size correction (after Kumagai and Oba) uses a static permittivity of 12.1 to 18.3 by axis. Of three sites it is on the one that is lowest at a charge of −1, by 0.05 and 0.21 eV in PBEsol. Its other charges were started only there, and on another site its levels may differ. Of the four sites that Li has, only three were calculated.", "Aligned by the mean electrostatic potential, HSE06's valence-band top lies 0.82 eV below r²SCAN's, and its conduction-band bottom 0.29 eV above r²SCAN's, whose gap is 3.78 eV with the supercell's settings. Unless it is said below, a deep level stays put while those edges move, so its depth changes by that edge's shift.", "At the level (0/−1) the hole is localised on a pair of O that were 2.59 Å apart. Its energy is taken from the orbital that it empties, in the distorted cell with that orbital filled, since r²SCAN would spread it out, and moves with the valence-band top from r²SCAN to HSE06. It isn't known whether the defect can turn positive, since no starting structure put a second hole into the first one's distortion.", "At a charge of −1, its 4 nearest O (at first 1.97 to 2.04 Å away) move about 0.1 Å outwards. At a charge of 0 the defect has the localised hole. It is shared by two O, which close from 2.59 to 2.31 Å and hold 56% and 35% of its orbital.", "At a charge of +1 it or the atoms near it can rearrange, but the best such structure that was found misses being stable by 0.49 eV where it comes nearest: its 4 nearest O (at first 1.97 to 2.04 Å away) move by up to 0.1 Å outwards and 0.6 Å inwards, and two O have formed a bond of 1.56 Å.", "These energies put the crystal 89 meV per atom above its competing phases of other formulas, so it is taken as level with them, which narrows the chemical potentials' range or fixes them.", "At a charge of 0 the defect can capture an electron from the conduction-band bottom, which frees 3.58 eV. The atoms then move, by 2.2 amu^½ Å in mass-weighted distance, and give 1.52 eV to phonons, so the emission peaks at 2.06 eV. Of that relaxation, 0.46 eV is the correction for the cell's size, mostly for the ions' polarisation beyond it. The motion and its forces are only those within the cell. By the forces that set off that motion, the phonons' mean energy is 64 meV, and so the Huang–Rhys factor is 24. That makes the band 0.74 eV wide at half its height in the cold, and 0.80 eV at 300 K. The two states' parabolas cross 0.70 eV up, which is the classical barrier to capture without light. Any error in HSE06's gap passes into these energies. Stiff modes rule the phonons' mean energy, so the Huang–Rhys factor is a lower bound. The electron is taken from its band's edge, though by this method it first traps itself in this crystal, by 0.70 eV, which would lower the zero-phonon line by as much. In our tests in GaN, this method's emission peaks were 0.15 to 0.9 eV too low.", "With the Fermi level at the valence-band top, In on Li's site and a distant vacancy of In together cost 2.8 eV less, so there this vacancy may turn into such a pair. By this method a hole also traps itself in the perfect crystal, by 0.71 eV, so no more than the rest of its depth binds it to the defect.", "O₂ is taken as no richer than at 1000 K and 1 bar, and all else is at 0 K. With the Fermi level less than 1.54 eV below the conduction-band bottom its energy is below zero, so it would form until it had pushed the Fermi level back. No growth is in equilibrium with so unstable a crystal. Its own atoms' chemical potentials are on average 0.09 eV higher than those that are used, and one element's may be many times that, which would shift the formation energies, but not the levels.", "HSE06 often makes so wide a gap too narrow, by a few tenths of an eV or, in the widest, by over 2 eV, so levels may lie further from one edge or both than is given, and one just inside the true gap may be missed. The edges' error also passes into the formation energies of charged states, and of those with a shallow or localised carrier."]}, "run_times": {"this_property": ["Our DFT code, r²SCAN single point (12 atoms, 100 k-points): 17 s on 4 vCPUs (Intel Xeon).", "Our DFT code, HSE06 single point with band energies (12 atoms, 48 k-points, bands at 1 k-point): 2.2 min on 16 vCPUs (Intel Xeon).", "Our DFT code, r²SCAN single point with band energies (12 atoms, 192 k-points, bands at 4 k-points): 28 s on 4 vCPUs (Intel Xeon).", "Our DFT code, r²SCAN DFPT Γ-point phonons, permittivity and Born charges with their ground state (12 atoms, 100 k-points, further k-points of its own for the field's response): 37 s on 16 vCPUs (Intel Xeon).", "pydefect, finite-size charge corrections, 25 runs: 1 to 4 s each on 4 vCPUs, summing to 55 s.", "Its runs, timed or not, include those on the perfect crystal, and any on an element, but not those behind its hull of competing phases."]}}